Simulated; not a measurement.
{"series": "A molecule breaks one of its bonds on a bare surface (the surface: bare Si(100), with buckled dimers (p(2×2)))", "what_changes": "the etchant", "about": "These values are gathered from the members' own records, and the series may have further members that aren't given here. A pair of members is compared in the methods that have both. The methods disagree on it if two put it in opposite orders, each by more than any stated margin, and it's otherwise too close to tell if one is within that margin. Signs are counted likewise. A percentage is null where the mean size is within the margin. Agreement between methods doesn't show that they're right.", "quantities": [{"quantity": "the barrier from the lowest earlier minimum on the surface to the saddle, in eV", "methods_and_checks": ["Plane-wave PAW DFT on slabs in VASP 6.6.1, with no zero-point terms. A learned potential proposed the structures, r²SCAN+rVV10 converged them, and any other method is a single point on those. This sort of step hasn't been checked against measurements. Where 17 saddles from the same search were set against experiments, mostly for small molecules on silicon and metals, r²SCAN+rVV10's energy from the gas was off by 0.38 eV on average (70% of their mean size), and too low in 16. These checks, and any counts of repeated searches, are from calculations in our DFT code, another code. The quickest 26 of 28 steps that were searched afresh in both codes had the same sort of outcome, though in one a search found only a part of the path. Their r²SCAN+rVV10 barriers and other energies differed by a mean 0.018 eV (under 2%), and by at most 0.05 eV but for two reaction energies (0.13 and 0.28 eV), whose searches probably found different products. The other 2 weren't compared. RPBE has no dispersion term, so can put a state that dispersion binds, as it does a large adsorbed molecule, far too high. The methods' agreement is therefore also counted without it."], "members": [{"member": "Br₂", "note": "A path with no barrier was found."}, {"member": "CF₃I", "note": "Its own record lists a doubt.", "r²SCAN+rVV10": 0.32, "HSE06-D3(BJ)": 0.37, "rev-vdW-DF2": 0.4, "RPBE": 0.44}, {"member": "CH₂F₂", "note": "Its own record lists a doubt.", "r²SCAN+rVV10": 0.19, "HSE06-D3(BJ)": 0.36, "rev-vdW-DF2": 0.22, "RPBE": 0.34}, {"member": "ClF₃", "note": "A path with no barrier was found."}, {"member": "F₂", "note": "A path with no barrier was found."}, {"member": "PF₃", "note": "Its own record lists a doubt.", "r²SCAN+rVV10": 0.66, "HSE06-D3(BJ)": 0.7, "rev-vdW-DF2": 0.41, "RPBE": 0.59}, {"member": "SF₄", "note": "A path with no barrier was found."}, {"member": "SOCl₂", "note": "A path with no barrier was found."}, {"member": "XeF₂", "note": "A path with no barrier was found."}], "agreement": {"margin": 0.03, "all methods but RPBE": {"on_each_member's_sign": {"agree": 3, "disagree": 0}, "on_each_pair's_order": {"agree": 1, "disagree": 0, "too_close_to_tell": 2}}, "all methods": {"on_each_member's_sign": {"agree": 3, "disagree": 0}, "on_each_pair's_order": {"agree": 1, "disagree": 0, "too_close_to_tell": 2}}, "HSE06-D3(BJ) against r²SCAN+rVV10": {"on_each_member's_sign": {"agree": 3, "disagree": 0}, "on_each_pair's_order": {"agree": 2, "disagree": 0, "too_close_to_tell": 1}, "mean_difference": 0.0867, "mean_absolute_difference_as_percent_of_the_mean_size": 22.2, "mean_absolute_difference_in_changes_between_members_as_percent_of_their_mean_size": 27.7}, "rev-vdW-DF2 against r²SCAN+rVV10": {"on_each_member's_sign": {"agree": 3, "disagree": 0}, "on_each_pair's_order": {"agree": 2, "disagree": 0, "too_close_to_tell": 1}, "mean_difference": -0.0467, "mean_absolute_difference_as_percent_of_the_mean_size": 30.8, "mean_absolute_difference_in_changes_between_members_as_percent_of_their_mean_size": 70.2}, "RPBE against r²SCAN+rVV10": {"on_each_member's_sign": {"agree": 3, "disagree": 0}, "on_each_pair's_order": {"agree": 3, "disagree": 0}, "mean_difference": 0.0667, "mean_absolute_difference_as_percent_of_the_mean_size": 29.1, "mean_absolute_difference_in_changes_between_members_as_percent_of_their_mean_size": 46.8}}}, {"quantity": "the largest rise on the whole way from the reactants to the products, any desorption included, in eV", "methods_and_checks": ["Plane-wave PAW DFT on slabs in VASP 6.6.1, with no zero-point terms. A learned potential proposed the structures, r²SCAN+rVV10 converged them, and any other method is a single point on those. This sort of step hasn't been checked against measurements. Where 17 saddles from the same search were set against experiments, mostly for small molecules on silicon and metals, r²SCAN+rVV10's energy from the gas was off by 0.38 eV on average (70% of their mean size), and too low in 16. These checks, and any counts of repeated searches, are from calculations in our DFT code, another code. The quickest 26 of 28 steps that were searched afresh in both codes had the same sort of outcome, though in one a search found only a part of the path. Their r²SCAN+rVV10 barriers and other energies differed by a mean 0.018 eV (under 2%), and by at most 0.05 eV but for two reaction energies (0.13 and 0.28 eV), whose searches probably found different products. The other 2 weren't compared. RPBE has no dispersion term, so can put a state that dispersion binds, as it does a large adsorbed molecule, far too high. The methods' agreement is therefore also counted without it."], "members": [{"member": "Br₂", "note": "No saddle was found. Its own record lists a doubt.", "r²SCAN+rVV10": 0.0}, {"member": "CF₃I", "note": "Its own record lists a doubt.", "r²SCAN+rVV10": 0.32, "HSE06-D3(BJ)": 0.37, "rev-vdW-DF2": 0.4, "RPBE": 0.44}, {"member": "CH₂F₂", "note": "Its own record lists a doubt.", "r²SCAN+rVV10": 0.19, "HSE06-D3(BJ)": 0.36, "rev-vdW-DF2": 0.22, "RPBE": 0.55}, {"member": "ClF₃", "note": "No saddle was found. Its own record lists a doubt.", "r²SCAN+rVV10": 0.0}, {"member": "F₂", "note": "No saddle was found. Its own record lists a doubt. Its path starts with one bond already parted, for which no saddle was located.", "r²SCAN+rVV10": 0.0}, {"member": "PF₃", "note": "Its own record lists a doubt.", "r²SCAN+rVV10": 0.66, "HSE06-D3(BJ)": 0.7, "rev-vdW-DF2": 0.41, "RPBE": 0.59}, {"member": "SF₄", "note": "A path with no barrier was found. The rise from the adsorbed complex is unknown."}, {"member": "SOCl₂", "note": "A path with no barrier was found. The rise from the adsorbed complex is unknown."}, {"member": "XeF₂", "note": "No saddle was found. Its own record lists a doubt.", "r²SCAN+rVV10": 0.0}], "agreement": {"margin": 0.03, "all methods but RPBE": {"on_each_member's_sign": {"agree": 3, "disagree": 0}, "on_each_pair's_order": {"agree": 1, "disagree": 0, "too_close_to_tell": 2}}, "all methods": {"on_each_member's_sign": {"agree": 3, "disagree": 0}, "on_each_pair's_order": {"agree": 1, "disagree": 1, "too_close_to_tell": 1}}, "HSE06-D3(BJ) against r²SCAN+rVV10": {"on_each_member's_sign": {"agree": 3, "disagree": 0}, "on_each_pair's_order": {"agree": 2, "disagree": 0, "too_close_to_tell": 1}, "mean_difference": 0.0867, "mean_absolute_difference_as_percent_of_the_mean_size": 22.2, "mean_absolute_difference_in_changes_between_members_as_percent_of_their_mean_size": 27.7}, "rev-vdW-DF2 against r²SCAN+rVV10": {"on_each_member's_sign": {"agree": 3, "disagree": 0}, "on_each_pair's_order": {"agree": 2, "disagree": 0, "too_close_to_tell": 1}, "mean_difference": -0.0467, "mean_absolute_difference_as_percent_of_the_mean_size": 30.8, "mean_absolute_difference_in_changes_between_members_as_percent_of_their_mean_size": 70.2}, "RPBE against r²SCAN+rVV10": {"on_each_member's_sign": {"agree": 3, "disagree": 0}, "on_each_pair's_order": {"agree": 2, "disagree": 1}, "mean_difference": 0.137, "mean_absolute_difference_as_percent_of_the_mean_size": 47.0, "mean_absolute_difference_in_changes_between_members_as_percent_of_their_mean_size": 91.5}}}, {"quantity": "the saddle's energy from the gas, in eV", "methods_and_checks": ["Plane-wave PAW DFT on slabs in VASP 6.6.1, with no zero-point terms. A learned potential proposed the structures, r²SCAN+rVV10 converged them, and any other method is a single point on those. This sort of step hasn't been checked against measurements. Where 17 saddles from the same search were set against experiments, mostly for small molecules on silicon and metals, r²SCAN+rVV10's energy from the gas was off by 0.38 eV on average (70% of their mean size), and too low in 16. These checks, and any counts of repeated searches, are from calculations in our DFT code, another code. The quickest 26 of 28 steps that were searched afresh in both codes had the same sort of outcome, though in one a search found only a part of the path. Their r²SCAN+rVV10 barriers and other energies differed by a mean 0.018 eV (under 2%), and by at most 0.05 eV but for two reaction energies (0.13 and 0.28 eV), whose searches probably found different products. The other 2 weren't compared. RPBE has no dispersion term, so can put a state that dispersion binds, as it does a large adsorbed molecule, far too high. The methods' agreement is therefore also counted without it."], "members": [{"member": "Br₂", "note": "A path with no barrier was found."}, {"member": "CF₃I", "note": "Its own record lists a doubt.", "r²SCAN+rVV10": -0.4, "HSE06-D3(BJ)": -0.34, "rev-vdW-DF2": -0.33, "RPBE": 0.24}, {"member": "CH₂F₂", "note": "Its own record lists a doubt.", "r²SCAN+rVV10": -0.1, "HSE06-D3(BJ)": 0.13, "rev-vdW-DF2": -0.02, "RPBE": 0.55}, {"member": "ClF₃", "note": "A path with no barrier was found."}, {"member": "F₂", "note": "A path with no barrier was found."}, {"member": "PF₃", "note": "Its own record lists a doubt.", "r²SCAN+rVV10": -0.32, "HSE06-D3(BJ)": -0.29, "rev-vdW-DF2": -0.31, "RPBE": 0.35}, {"member": "SF₄", "note": "A path with no barrier was found."}, {"member": "SOCl₂", "note": "A path with no barrier was found."}, {"member": "XeF₂", "note": "A path with no barrier was found."}], "agreement": {"margin": 0.03, "all methods but RPBE": {"on_each_member's_sign": {"agree": 2, "disagree": 1}, "on_each_pair's_order": {"agree": 2, "disagree": 0, "too_close_to_tell": 1}}, "all methods": {"on_each_member's_sign": {"agree": 0, "disagree": 3}, "on_each_pair's_order": {"agree": 2, "disagree": 0, "too_close_to_tell": 1}}, "HSE06-D3(BJ) against r²SCAN+rVV10": {"on_each_member's_sign": {"agree": 2, "disagree": 1}, "on_each_pair's_order": {"agree": 3, "disagree": 0}, "mean_difference": 0.107, "mean_absolute_difference_as_percent_of_the_mean_size": 39.0, "mean_absolute_difference_in_changes_between_members_as_percent_of_their_mean_size": 66.7}, "rev-vdW-DF2 against r²SCAN+rVV10": {"on_each_member's_sign": {"agree": 2, "disagree": 0, "too_close_to_tell": 1}, "on_each_pair's_order": {"agree": 2, "disagree": 0, "too_close_to_tell": 1}, "mean_difference": 0.0533, "mean_absolute_difference_as_percent_of_the_mean_size": 19.5, "mean_absolute_difference_in_changes_between_members_as_percent_of_their_mean_size": 23.3}, "RPBE against r²SCAN+rVV10": {"on_each_member's_sign": {"agree": 0, "disagree": 3}, "on_each_pair's_order": {"agree": 3, "disagree": 0}, "mean_difference": 0.653, "mean_absolute_difference_as_percent_of_the_mean_size": 239.0, "mean_absolute_difference_in_changes_between_members_as_percent_of_their_mean_size": 10.0}}}, {"quantity": "the reaction energy, in eV", "methods_and_checks": ["Plane-wave PAW DFT on slabs in VASP 6.6.1, with no zero-point terms. A learned potential proposed the structures, r²SCAN+rVV10 converged them, and any other method is a single point on those. This sort of step hasn't been checked against measurements. Where 17 saddles from the same search were set against experiments, mostly for small molecules on silicon and metals, r²SCAN+rVV10's energy from the gas was off by 0.38 eV on average (70% of their mean size), and too low in 16. These checks, and any counts of repeated searches, are from calculations in our DFT code, another code. The quickest 26 of 28 steps that were searched afresh in both codes had the same sort of outcome, though in one a search found only a part of the path. Their r²SCAN+rVV10 barriers and other energies differed by a mean 0.018 eV (under 2%), and by at most 0.05 eV but for two reaction energies (0.13 and 0.28 eV), whose searches probably found different products. The other 2 weren't compared. RPBE has no dispersion term, so can put a state that dispersion binds, as it does a large adsorbed molecule, far too high. The methods' agreement is therefore also counted without it. A member's note names its product. In a plain one just one of the gas's bonds has parted, no halogen has taken the site of one of the surface's anions, and no two of those have bonded. A product that has reacted further can lie far lower, and so doesn't compare with plain ones."], "members": [{"member": "Br₂", "note": "Its own record lists a doubt. Its path ends as 2 Br (each on 1 Si).", "r²SCAN+rVV10": -4.96, "HSE06-D3(BJ)": -4.98, "rev-vdW-DF2": -4.55, "RPBE": -4.01}, {"member": "CF₃I", "note": "Its own record lists a doubt. Its path ends as CF₃ (on 1 Si) + I (on 1 Si). It's to the lowest product found, which is at another bond or site than the path. The path's own is -3.41 eV in r²SCAN+rVV10. The lowest product found with no other bond of the gas parted is another form of CF₃ (on 1 Si) + I (on 1 Si).", "r²SCAN+rVV10": -3.58, "HSE06-D3(BJ)": -3.63, "rev-vdW-DF2": -3.33, "RPBE": -2.69}, {"member": "CH₂F₂", "note": "Its own record lists a doubt. Its path ends as CH₂F (on 1 Si) + F (on 1 Si). It's to the lowest product found, which is at another bond or site than the path. The path's own is -3.11 eV in r²SCAN+rVV10. The lowest product found with no other bond of the gas parted is another form of CH₂F (on 1 Si) + F (on 1 Si).", "r²SCAN+rVV10": -3.47, "HSE06-D3(BJ)": -3.3, "rev-vdW-DF2": -3.18, "RPBE": -2.76}, {"member": "ClF₃", "note": "Its own record lists a doubt. Its path ends as ClF (near the surface, with no covalent bond to it) + 2 F (each on 1 Si). That has reacted further, for -8.16 eV in r²SCAN+rVV10, and the value is to the lowest product found that hasn't. The lowest product found with no other bond of the gas parted is ClF₂ (on 1 Si) + F (on 1 Si), which leaves two unpaired electrons on the surface.", "r²SCAN+rVV10": -6.85, "HSE06-D3(BJ)": -6.64, "rev-vdW-DF2": -6.29, "RPBE": -5.65}, {"member": "F₂", "note": "Its own record lists a doubt. Its path ends as 2 F (each on 1 Si). It's to the lowest product found, which is at another bond or site than the path. The path's own is -9.66 eV in r²SCAN+rVV10. The lowest product found is another form of 2 F (each on 1 Si).", "r²SCAN+rVV10": -9.73, "HSE06-D3(BJ)": -9.51, "rev-vdW-DF2": -9.16, "RPBE": -8.78}, {"member": "PF₃", "note": "Its own record lists a doubt. Its path ends as F (on 1 Si) + PF₂ (on 1 Si). It's to the lowest product found, which is at another bond or site than the path. The path's own is -1.79 eV in r²SCAN+rVV10. The lowest product found with no other bond of the gas parted is F (on 1 Si) + PF₂ (on 3 Si).", "r²SCAN+rVV10": -2.26, "HSE06-D3(BJ)": -2.15, "rev-vdW-DF2": -2.0, "RPBE": -1.48}, {"member": "SF₄", "note": "Its own record lists a doubt. Its path ends as F (on 1 Si) + SF₃ (on 1 Si).", "r²SCAN+rVV10": -4.06, "HSE06-D3(BJ)": -3.94, "rev-vdW-DF2": -3.86, "RPBE": -3.22}, {"member": "SOCl₂", "note": "Its own record lists a doubt. Its path ends as Cl (on 1 Si) + SOCl (on 1 Si). It's to the lowest product found, which is at another bond or site than the path. The path's own is -2.99 eV in r²SCAN+rVV10. The lowest product found with no other bond of the gas parted is Cl (on 1 Si) + SOCl (on 2 Si).", "r²SCAN+rVV10": -3.95, "HSE06-D3(BJ)": -4.06, "rev-vdW-DF2": -3.68, "RPBE": -2.81}, {"member": "XeF₂", "note": "Its own record lists a doubt. Its path ends as 2 F (each on 1 Si) + Xe (near the surface, with no covalent bond to it). That has reacted further, for -8.44 eV in r²SCAN+rVV10, and the value is to the lowest product found that hasn't. The lowest product found with no other bond of the gas parted is F (on 1 Si) + XeF (on 1 Si).", "r²SCAN+rVV10": -4.51, "HSE06-D3(BJ)": -4.5, "rev-vdW-DF2": -4.17, "RPBE": -3.75}], "agreement": {"margin": 0.03, "all methods but RPBE": {"on_each_member's_sign": {"agree": 9, "disagree": 0}, "on_each_pair's_order": {"agree": 35, "disagree": 1}}, "all methods": {"on_each_member's_sign": {"agree": 9, "disagree": 0}, "on_each_pair's_order": {"agree": 34, "disagree": 2}}, "HSE06-D3(BJ) against r²SCAN+rVV10": {"on_each_member's_sign": {"agree": 9, "disagree": 0}, "on_each_pair's_order": {"agree": 35, "disagree": 1}, "mean_difference": 0.0733, "mean_absolute_difference_as_percent_of_the_mean_size": 2.4, "mean_absolute_difference_in_changes_between_members_as_percent_of_their_mean_size": 6.0}, "rev-vdW-DF2 against r²SCAN+rVV10": {"on_each_member's_sign": {"agree": 9, "disagree": 0}, "on_each_pair's_order": {"agree": 36, "disagree": 0}, "mean_difference": 0.35, "mean_absolute_difference_as_percent_of_the_mean_size": 7.3, "mean_absolute_difference_in_changes_between_members_as_percent_of_their_mean_size": 6.4}, "RPBE against r²SCAN+rVV10": {"on_each_member's_sign": {"agree": 9, "disagree": 0}, "on_each_pair's_order": {"agree": 35, "disagree": 1}, "mean_difference": 0.913, "mean_absolute_difference_as_percent_of_the_mean_size": 19.0, "mean_absolute_difference_in_changes_between_members_as_percent_of_their_mean_size": 8.2}}}, {"quantity": "the adsorption energy, in eV"}]}